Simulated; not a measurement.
{"formula": "MgFeRhPt", "space_group": "F-43m", "property": "optical response and colour of a metal", "method": {"name": "r²SCAN", "program": "dft", "known_error": "In our tests on 21 metals, its reflectance near 633 nm missed the measured one by 4 percentage points in the median, but by 19 to 28 in copper, TiN and AuAl₂, and in an earlier test by 38 in VN."}, "notes": ["The spectrum is that of independent particles, without local fields or spin–orbit coupling. The free electrons' damping isn't calculated, but taken as 0.1 eV. The transitions between bands are smeared by 0.1 eV, and their lifetimes, which would smooth peaks and dips, are left out.", "A reflectance is a flat surface's at normal incidence, and the colour is that of its mirror reflection in daylight. They and ε are means over polarisations. The film is free-standing and has that mean ε, and the sunlight is AM1.5G. The sphere is far smaller than the wavelength, and a value for a range is a mean over photon energy. The dip is the lowest clear local minimum from 390 to 750 nm, and its place is only rough.", "These are the figures of the magnetic order that is given, and can change much with that order. The plasma energy and colour can be far off if the moments are false.", "The lowest plasmon is taken as the first energy at which ε₁ rises through zero with an ε₂ under 2, or under 5 if that zero is sharp. The strongest peak of energy loss can lie far higher. Over 8 eV ε₁ often grazes zero, so the plasmon can be many eV wide, and another zero could have counted. Its energy hasn't been tested against measurement.", "The remaining notes are on the crystal's structure and ground state.", "r²SCAN puts the magnetic metals Cr, Fe and Co too low in energy beside many of their compounds, so one that has been made can seem unstable, most of all where that element is among its competing phases.", "The magnetic orders were compared without spin–orbit coupling, which is strong on Rh, and can change which is lowest.", "r²SCAN can give a metal moments that are too large, or that the real one lacks, and can choose the wrong order."], "caution": "The crystal's structure or ground state is in some doubt; see the notes after the results.", "values": {"unscreened_plasma_energy_of_free_electrons_eV": 4.73, "lowest_plasmon_eV": 16.25, "interband_onset_eV": null, "reflectance_percent": {"450 nm": 56, "550 nm": 54, "633 nm": 56, "650 nm": 57}, "permittivity_at_633_nm": {"ε1": -0.08, "ε2": 23}, "dip_in_reflectance": {"wavelength_nm": 510, "reflectance_percent": 52}, "interband_ε2": {"0.5 eV": 34, "0.75 eV": 24, "1 eV": 24, "1.25 eV": 28, "1.5 eV": 27, "2 eV": 22, "3 eV": 19, "5 eV": 7.0}, "plasmonic_quality_−ε1/ε2_at_633_nm": 0.0, "colour_CIELAB": {"L*": 79, "a*": 3, "b*": -2, "C*": 3}, "sunlight_absorbed_by_an_opaque_piece_percent": 42, "daylight_through_a_10_nm_film_percent": 21, "absorption_of_a_small_sphere_in_water_um2_per_um3": {"400 to 700 nm": 12, "700 to 1350 nm": 5.0}, "mean_interband_ε2_from_800_to_2500_nm": 26}, "structure": {"cell": {"a": 6.114}, "sites": [["Mg", "4a", 0, 0, 0], ["Fe", "4b", 0.5, 0.5, 0.5], ["Rh", "4c", 0.25, 0.25, 0.25], ["Pt", "4d", 0.75, 0.75, 0.75]], "relaxed_in": "r²SCAN", "starting_structure": "a calculated one from the Alexandria database"}, "ground_state": {"method": "r²SCAN", "program": "dft", "energy_above_hull_meV_per_atom": 80, "magnetic_order": "ferromagnetic"}, "notes_on_the_results": {"notes": ["The mean ε₁ first rises through zero at 0.98 eV, but with an ε₂ of 26 that is too damped to count as a plasmon. The lowest zero that is sharp, or has little loss, is the plasmon at 16.25 eV.", "The mean ε₂ of the transitions between bands is already over 1 at 0.3 eV, the lowest energy that is looked at, so no onset is given. A clear window, in which it stays under 1 just above the plasmon, is looked for only where the plasmon lies under 5 eV.", "The absorption of a small sphere of it in water has no strong, clear peak between 0.5 and 5 eV, but rises to 72 μm² per μm³ by 5 eV. The sphere's plasmon needs ε₁ near −3.5 and a small ε₂.", "The remaining notes are on the crystal's structure and ground state.", "Spin–orbit coupling takes the ground state's density of states at the Fermi level from 0.83 to 0.66 per eV per atom. So large a change may come from a sharp peak, and is then unreliable."]}, "run_times": {"this_property": ["r²SCAN single point with independent-particle optics (4 atoms, 15×15×15 k-mesh, 69 bands, k·p interpolation between the k-points, spin-polarised): 88 s on 4 vCPUs (AMD EPYC)."]}}